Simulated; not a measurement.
{"formula": "Gd(NO3)3", "space_group": "P2_1/c", "property": "orbital make-up of the electronic states", "method": {"name": "r²SCAN+rVV10, with Löwdin's projections of the states", "program": "our DFT code", "known_error": "In our tests on 61 crystals, our DFT code and VASP agreed within 0.05 eV on a centre and 1 point on a share nine times in ten, but another choice of orbitals often changes a share by 10 to 60% of itself, and typically moves a centre by 0.1 eV, or by 0.3 for an early metal's d and 0.7 for a metal's p."}, "notes": ["Our DFT code projects the states on free atoms' orbitals, made orthogonal by Löwdin's method, and our own script averages over energy, so counts and shares are approximate.", "A shell's centre is the mean energy of the middle 80% of its filled states, over all its element's atoms, and its marks are the means around their 10% and 90% points. Its count includes its share of the bonds, so a formally empty shell has one too.", "What a shell has below the lowest energy that is counted, as in the 2s bands of N, O and F, is left out, so its count can be short.", "r²SCAN puts Gd's filled 4f states about 3 eV too high, and its empty ones too low.", "Energies are from the valence-band top, and states are counted down to −12 eV. A shell may have gaps between its marks, so its centre is a mean and needn't be a level. Weight in a distant band can pull a mark far out, and the centre too.", "The shares of the highest filled and the lowest empty state are means over any states that are degenerate with them. Those within 0.3 eV can differ, since a flatter band nearby can outweigh that state.", "The rest of the states lies in shells that aren't named, such as most elements' outer s, or in no orbital, as between the atoms. Most metals' empty p shells aren't projected on, so their neighbours' counts and shares take in part of that weight.", "The d shell of Gd is wide enough to take in part of the neighbours' states, so its weight in the filled states can be too high.", "These states are calculated without spin–orbit coupling, which would split Gd 4f.", "The remaining notes are on the crystal's structure and ground state.", "The gap in r²SCAN+rVV10 is typically 20 to 30% too narrow, by our tests.", "r²SCAN+rVV10 can choose the wrong magnetic order, or give one to a crystal that really has none."], "caution": "The crystal's structure or ground state is in some doubt; see the notes after the results.", "values": {"filled_shells": {"Gd 5d": {"electrons_per_atom": 1.2, "centre_eV": -4.18, "lower_mark_eV": -9.0, "upper_mark_eV": -0.6}, "Gd 4f": {"electrons_per_atom": 7.1, "centre_eV": -2.65, "lower_mark_eV": -2.8, "upper_mark_eV": -2.2}, "N 2p": {"electrons_per_atom": 1.8, "centre_eV": -7.56, "lower_mark_eV": -8.0, "upper_mark_eV": -7.0}, "O 2p": {"electrons_per_atom": 4.4, "centre_eV": -3.0, "lower_mark_eV": -8.1, "upper_mark_eV": -0.5}}, "shares_within_0.3_eV_of_the_valence_band_top_percent": {"O 2p": 95, "Gd 5d": 2, "Gd 4f": 2, "the rest": 1}, "shares_within_0.3_eV_of_the_conduction_band_bottom_percent": {"O 2p": 43, "N 2p": 34, "Gd 4f": 14, "Gd 5d": 6, "the rest": 3}, "shares_of_the_highest_filled_state_percent": {"O 2p": 96, "Gd 4f": 2, "Gd 5d": 1, "the rest": 1}, "shares_of_the_lowest_empty_state_percent": {"O 2p": 44, "N 2p": 37, "Gd 5d": 9, "Gd 4f": 6, "the rest": 3}}, "structure": {"cell": {"a": 10.909, "b": 6.173, "c": 9.68, "beta": 93.24}, "sites": [["Gd", "4e", 0.2385, 0.1763, 0.2107], ["N", "4e", 0.006, 0.1132, 0.6698], ["N", "4e", 0.2908, 0.7265, 0.1941], ["N", "4e", 0.3853, 0.2139, 0.9687], ["O", "4e", 0.0458, 0.236, 0.5796], ["O", "4e", 0.0758, 0.0716, 0.7749], ["O", "4e", 0.0988, 0.5367, 0.8442], ["O", "4e", 0.2231, 0.6827, 0.6019], ["O", "4e", 0.2666, 0.2272, 0.9564], ["O", "4e", 0.3159, 0.5309, 0.1862], ["O", "4e", 0.3341, 0.6621, 0.793], ["O", "4e", 0.4311, 0.1544, 0.0824], ["O", "4e", 0.4435, 0.238, 0.3686]], "relaxed_in": "r²SCAN+rVV10", "starting_structure": "a calculated one from the Materials Project"}, "ground_state": {"method": "r²SCAN+rVV10", "program": "our DFT code", "energy_above_hull_meV_per_atom": 0, "magnetic_order": "antiferromagnetic", "kind_of_order_is_decided_in_this_method": false}, "notes_on_the_results": {"notes": ["The remaining notes are on the crystal's structure and ground state.", "The magnetic order is undecided, since the lowest states are too close to rank with confidence.", "The gap depends on the order: in r²SCAN+rVV10 and on the same k-points, another state, with a net moment of 3.5 μB per formula unit, has a gap that is 0.05 eV narrower."]}, "run_times": {"this_property": ["Our DFT code, r²SCAN+rVV10 single point with density of states (52 atoms, 36 k-points, 270-point k-mesh for the density of states, spin-polarised): 6.9 min on 16 vCPUs (AMD EPYC)."]}}